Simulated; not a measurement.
{"formula": "Ba2GdAmO6", "space_group": "Fm-3m", "property": "effective masses", "method": {"name": "r²SCAN without spin–orbit coupling or phonons, as the bare bands' conductivity masses, averaged over each edge's carriers at 300 K", "program": "The DFT code and BoltzTraP2 26.3.1"}, "notes": ["The distance to the next band is the least at one k-point, among the states within 0.1 eV of the edge.", "The masses are averaged over magnetic domains.", "The moments are held in their order, which a real crystal may have lost at 300 K. Another order, even of nearly the same energy, can halve or double a heavy mass.", "Values are capped at 50 mₑ. A heavier mass is only rough, and the interpolation's noise can make it far too light.", "In reality an actinide's 5f bands are much changed by spin–orbit coupling and by correlation, which are left out, so the figures for any edge that is made of them are only a rough guide.", "The remaining notes are on the crystal's structure and ground state.", "Nearly all the compounds of Am from which the hull is built are copies of like elements' compounds, so a missing competing phase is likelier than usual.", "A partly filled 5f shell has several states in r²SCAN, and a calculation can end in one that is up to 0.1 eV per atom above the lowest, with another gap and another ranking of the magnetic orders. In our tests against measurement, r²SCAN bound trivalent americium too weakly, by about 0.8 eV for each Am atom, and tetravalent by 0.4. So it can make americium divalent where it really isn't.", "r²SCAN puts the filled 5f levels of americium too high and the empty ones too low, so the real gap may be much wider than r²SCAN's, as it was by 1.5 to 2 eV in our tests of three dioxides.", "With spin–orbit coupling a gap in r²SCAN is usually too narrow, so it needn't be nearer the real one than the gap without.", "r²SCAN can choose the wrong magnetic order, or give one to a crystal that really has none."], "caution": "Some of these results are doubtful; see the notes after them.", "values": {"electron_mass_mₑ": "over 50", "electron_density_of_states_mass_mₑ": 35, "effective_density_of_conduction_states_at_300_K_per_cm3": 5.2e+21, "distance_to_the_next_conduction_band_of_its_spin_eV": 0.0, "hole_mass_mₑ": 4.7, "hole_density_of_states_mass_mₑ": 5.7, "effective_density_of_valence_states_at_300_K_per_cm3": 3.4e+20, "distance_to_the_next_valence_band_of_its_spin_eV": 0.07}, "structure": {"cell": {"a": 8.731}, "sites": [["Ba", "8c", 0.25, 0.25, 0.25], ["Gd", "4a", 0, 0, 0], ["Am", "4b", 0.5, 0.5, 0.5], ["O", "24e", 0.2575, 0, 0]], "relaxed_in": "r²SCAN", "starting_structure": "a guess, made by putting other elements into another crystal's structure, with its cell estimated from like compounds, by learned potentials and a fit to DFT's volumes"}, "ground_state": {"method": "r²SCAN", "program": "dft", "energy_above_hull_meV_per_atom": 0, "magnetic_order": "antiferromagnetic"}, "notes_on_the_results": {"notes": ["Electrons: 88 mₑ in all directions. Their density-of-states mass, with all bands and valleys, is 35.1 mₑ. At the edge's own wavevector, the next band of its spin lies 0.04 eV higher. Among the states within 0.1 eV of the edge, that vertical distance falls to zero.", "The gap of these bands, 1.75 eV, is well under HSE06's, 3.35, so their edges may be other states than the real ones, or have other shapes.", "The magnetic cell is twice as large as the crystal's primitive cell. That folds the bands, so the next band can be the same one, brought from another wavevector.", "The remaining notes are on the crystal's structure and ground state.", "The ground state's moments on americium are the spins alone, without the orbital moments that spin–orbit coupling brings. The real moments on americium, and their order, may be quite different, or they may vanish."], "on_the_method": {"known_error": "We have no test on magnets or on bands as narrow as its electrons' and holes', whose masses depend strongly on the functional, and whose real carriers often hop as small polarons."}}, "run_times": {"this_property": ["r²SCAN single point with band energies, 4 runs (20 atoms, 108 k-points, spin-polarised): from 30 s (bands at 28 k-points) to 3.1 min (bands at 320 k-points) on 16 vCPUs (Intel Xeon), summing to 8.1 min.", "BoltzTraP2, band interpolation and Boltzmann transport (20 atoms, 14 bands, 147 irreducible k-points): 6 s on 4 vCPUs (Intel Xeon).", "Together these used 2.2 vCPU-hours."]}}